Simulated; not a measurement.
{"formula": "ScZr3N", "space_group": "Pm-3m", "property": "electric field gradients and quadrupole couplings", "method": {"name": "r²SCAN", "program": "dft", "known_error": "In our tests on 74 crystals, 83 quadrupole couplings of various elements lay typically 10% from the measured ones, and within 25% four times in five, though small ones can be far off."}, "notes": ["The gradients are for atoms at rest. Vzz is the tensor's principal value of largest size. A coupling is the size of eQVzz/h, for the isotope's tabulated quadrupole moment Q (Stone, IAEA, INDC(NDS)-0833, 2021)."], "values": {"sites": {"Sc": {"Vzz_1e21_V_per_m2": 0.0}, "Zr": {"Vzz_1e21_V_per_m2": -15.1, "asymmetry": 0.0, "Vzz_axis": "along ⟨100⟩ (towards a neighbouring N)", "isotope": "91Zr", "quadrupole_coupling_size_MHz": 64.2, "highest_NQR_line_MHz": 19.3}, "N": {"Vzz_1e21_V_per_m2": 0.0}}}, "structure": {"cell": {"a": 4.567}, "sites": [["Sc", "1a", 0, 0, 0], ["Zr", "3c", 0, 0.5, 0.5], ["N", "1b", 0.5, 0.5, 0.5]], "relaxed_in": "r²SCAN", "starting_structure": "a calculated one from the Alexandria database"}, "ground_state": {"method": "r²SCAN", "program": "dft", "energy_above_hull_meV_per_atom": 105, "magnetic_order": "none"}, "notes_on_the_results": {"notes": ["Among the atoms of Zr, Vzz lies along 3 different directions."]}, "run_times": {"this_property": ["r²SCAN single point with electric field gradients, 2 runs (5 atoms): 7 s (2,048 k-points) and 11 s (4,394 k-points) on 4 vCPUs (AMD EPYC)."]}}